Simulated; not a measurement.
{"formula": "GaAl3P4", "space_group": "P-43m", "property": "a dopant's or impurity's charge states, levels and formation energy", "of": {"defect": "Cd on Ga's site"}, "series": ["Guests on Ga's site in GaAl3P4 (P-43m)", "Cd on Ga's site in different crystals"], "results": {"r²SCAN": {"method": {"name": "r²SCAN supercell at one k-point, searched from several starting structures in PBEsol, corrected for its size, and set against HSE06's band edges, with the energies of the states that are stable or nearly so from a larger supercell of 96 atoms", "program": "VASP 6.6.1 for the supercells and the alignment of the band edges, and our DFT code for the host's permittivities, gap in HSE06 and competing phases, with our own scripts for the search, the relaxations and the size correction", "known_error": "As it's run here, 23 levels of single acceptors were 0.20 eV from measured ones on average, or 48% of their mean depth, and mostly too deep. It gave no value for 1 more, which may be the harder ones. The tests of the method as it's run here weren't blind: the calculation, and our rules for which values count, were refined after results on those cases had been seen, though nothing was fitted to them. With earlier builds and no larger supercell, a blind test missed our pass mark on 15 acceptors, whose depths were 0.20 eV from measured ones on average (75% of the mean depth), and mostly too large. Formation energies were checked only for 8 interstitial 3d metals in Si, and were 0.43 eV (16%) from measured ones on average, and mostly too low.", "formation_energies": "They are VASP's, all lowered by 0.01 eV, which is our DFT code's difference from it on single points at a charge of −1, each with its own elements. That is because VASP's PAW files here are lighter."}, "values": {"host_band_gap_in_HSE06_eV": 2.31, "stable_charges": [1, 0, -1], "transition_levels": [{"charges": "+1/0", "above_valence_band_eV": 0.15, "below_conduction_band_eV": 2.16}, {"charges": "0/-1", "above_valence_band_eV": 0.24, "below_conduction_band_eV": 2.07}], "formation_energy_with_fermi_level_at_valence_band_top_eV": {"+1": 1.27, "0": 1.42, "-1": 1.66}, "formation_energy_with_fermi_level_in_mid_gap_eV": 0.51, "growth_for_these_energies": {"favours_the_defect": "most", "chemical_potentials_from_elements_at_0_K_eV": {"Cd": -0.07, "Ga": -0.78}, "in_equilibrium_with": ["solid Cd₃P₂ from the Materials Project", "solid CdP₂ from the Materials Project", "solid GaP from the Materials Project"]}, "unpaired_electrons": {"+1": 2, "0": 1, "-1": 0}}, "bader_charges": {"method": "Bader's partition of r²SCAN's density in our DFT code, on VASP's structures and spins, in units of e. They are usually much smaller than formal charges.", "by_the_cell's_charge": {"+1": {"guest": 0.61, "atom_that_it_replaces": 0.93, "nearest_neighbours": [{"element": "P", "count": 4, "mean_charge": -1.76, "in_the_perfect_crystal": -1.89}]}, "0": {"guest": 0.6, "atom_that_it_replaces": 0.93, "nearest_neighbours": [{"element": "P", "count": 4, "mean_charge": -1.87, "in_the_perfect_crystal": -1.89}]}, "−1": {"guest": 0.59, "atom_that_it_replaces": 0.93, "nearest_neighbours": [{"element": "P", "count": 4, "mean_charge": -1.98, "in_the_perfect_crystal": -1.89}]}}}, "second_code": {"method": "Our DFT code repeated the stable states in r²SCAN as single points on VASP's structures and spins, with its own PAW files and its own energies of the elements. It then searched each for a lower electronic state, with the spin free and the atoms held. The structures, the band edges, any change in a larger supercell and any hydrogen-like estimate are taken from the first calculation, so those aren't checked.", "levels_above_valence_band": {"(+1/0)": {"VASP_eV": 0.15, "difference_as_percent_of_the_gap": -0.3}, "(0/−1)": {"VASP_eV": 0.24, "dft_eV": 0.23, "difference_as_percent_of_the_gap": -0.4}}, "formation_energy_from_the_elements_in_mid_gap": {"VASP_eV": 1.23, "dft_eV": 1.22, "difference_as_percent": -1.1}, "search_by_charge": {"+1": "It found no state more than 0.05 eV lower.", "0": "It found no state more than 0.05 eV lower.", "−1": "It found no state more than 0.05 eV lower."}}}, "HSE06": {"method": {"name": "HSE06 supercell at one k-point, with the atoms relaxed from where r²SCAN left them after a search in PBEsol, and corrected for its size, with r²SCAN's changes of energy in a larger supercell of 96 atoms", "program": "Our DFT code, after the semilocal runs in VASP 6.6.1, with our own scripts for the search, the relaxations and the size correction", "known_error": "As it's run here, 22 levels of single acceptors were 0.12 eV from measured ones on average, or 29% of their mean depth. It gave no value for 2 more, which may be the harder ones. The tests of the method as it's run here weren't blind: the calculation, and our rules for which values count, were refined after results on those cases had been seen, though nothing was fitted to them."}, "values": {"host_band_gap_eV": 2.31, "stable_charges": null, "transition_levels": [{"charges": "+1/0", "above_valence_band_eV": null, "below_conduction_band_eV": null}, {"charges": "0/-1", "above_valence_band_eV": 0.37, "below_conduction_band_eV": 1.93, "doubt": "Its hole may be widely spread, which in so small a cell makes it too deep"}]}}, "DD-RSH-CAM": {"method": {"name": "DD-RSH-CAM supercell at one k-point, with the atoms relaxed from where r²SCAN left them after a search in PBEsol, and corrected for its size, with r²SCAN's changes of energy in a larger supercell of 96 atoms", "program": "Our DFT code, after the semilocal runs in VASP 6.6.1, with our own scripts for the search, the relaxations and the size correction", "known_error": "As it's run here, 20 levels of single acceptors were 0.53 eV from measured ones on average, or 122% of their mean depth, and mostly too deep. We count that as a miss. It gave no value for 4 more, which may be the harder ones. The tests of the method as it's run here weren't blind: the calculation, and our rules for which values count, were refined after results on those cases had been seen, though nothing was fitted to them."}, "values": {"stable_charges": null, "transition_levels": null}}}, "formation_energy_from_the_elements_in_mid_gap": {"about": "The guest comes from its element at 0 K, and any atom that it replaces returns to its own, so no compound limits their chemical potentials. The Fermi level is in the middle of HSE06's gap, and each method has its own lowest charge there. The elements have r²SCAN's structures and magnetic orders in each method, but for weak moments and moves worth under 0.05 eV, and any change that r²SCAN found in a larger supercell is added in each. Unless it's noted otherwise, the r²SCAN and rev-vdW-DF2 values are VASP's, shifted by our DFT code's difference from it on single points in r²SCAN. The HSE06 value comes from the same code and supercells as its levels, with no dispersion forces. The rev-vdW-DF2 value comes from single points in VASP on r²SCAN's structures and spins, at each charge within 0.5 eV of the lowest in r²SCAN. HSE06's and rev-vdW-DF2's formation energies haven't been checked against measurements.", "r²SCAN": {"program": "VASP, shifted towards our DFT code", "charge": -1, "energy_eV": 1.22}, "HSE06": {"no_value": "It isn't settled in this method."}, "rev-vdW-DF2": {"program": "VASP, shifted towards our DFT code", "charge": -1, "energy_eV": 1.2}, "agreement": {"on_the_sign": "they agree", "spread_eV": 0.02, "spread_as_percent_of_the_mean_size": 2}}, "explaining_quantities": {"about": "These are for the first supercell, and the charges that came out stable, except those whose energy is only an estimate. Each functional relaxes from the last one's structure, and stops once it's predicted to gain under 8 meV more (16 in r²SCAN, after its first step), so distances may be a few hundredths of an Å off its own minimum, or still the last one's. One k-point can split bonds that should be equal, by as much as 6% for a soft centre in a narrow gap, and so a splitting of that size doesn't show a real distortion. A guest's move off its site may be false too. Orbitals are Kohn–Sham ones at the supercell's one k-point, which misses the band edges, and count from that functional's own valence-band top with no correction for the cell's charge, so they aren't transition levels. The nearest atoms needn't all be bonded.", "host_band_edges_on_r²SCAN's_structure_with_the_mean_potentials_aligned": {"r²SCAN": {"valence_band_top_eV": 0.0, "conduction_band_bottom_eV": 1.94}, "HSE06": {"valence_band_top_eV": -0.29, "conduction_band_bottom_eV": 2.02}}, "host_static_permittivity_in_r²SCAN_principal_values": [10.0, 10.0, 10.0], "r²SCAN": {"moments_and_shares": "within VASP's atomic spheres", "nearest_atoms_of_the_replaced_atom_Å": {"P": [2.37, 2.37, 2.37, 2.37]}, "by_charge": {"+1": {"nearest_atoms_Å": {"P": [2.51, 2.53, 2.61, 2.61]}, "guest_off_its_site_Å": 0.05, "largest_move_of_a_host_atom_Å": 0.21, "the_cell's_moment_μB": 2, "moment_on_the_guest_μB": 0.08, "highest_filled_orbital": {"eV": -0.4, "percent_on_the_guest": 9}, "lowest_empty_orbital": {"percent_on_the_guest": 12}}, "0": {"nearest_atoms_Å": {"P": [2.51, 2.51, 2.57, 2.59]}, "guest_off_its_site_Å": 0.04, "largest_move_of_a_host_atom_Å": 0.19, "the_cell's_moment_μB": 1, "moment_on_the_guest_μB": 0.04, "highest_filled_orbital": {"eV": -0.19, "percent_on_the_guest": 12}, "lowest_empty_orbital": {"eV": -0.05, "percent_on_the_guest": 10}}, "-1": {"nearest_atoms_Å": {"P": [2.53, 2.53, 2.53, 2.53]}, "guest_off_its_site_Å": 0.0, "largest_move_of_a_host_atom_Å": 0.16, "the_cell's_moment_μB": 0, "highest_filled_orbital": {"percent_on_the_guest": 11}, "lowest_empty_orbital": {"eV": 2.42, "percent_on_the_guest": 2}}}}, "HSE06": {"moments_and_shares": "Hirshfeld's and Voronoi's, in our DFT code", "nearest_atoms_of_the_replaced_atom_Å": {"P": [2.37, 2.37, 2.37, 2.37]}, "by_charge": {"+1": {"is_settled": false, "nearest_atoms_Å": {"P": [2.49, 2.51, 2.63, 2.63]}, "guest_off_its_site_Å": 0.07, "the_cell's_moment_μB": 2, "moment_on_the_guest_μB": 0.19, "highest_filled_orbital": {"eV": -0.44, "percent_on_the_guest": 7}, "lowest_empty_orbital": {"eV": 0.19, "percent_on_the_guest": 10}}, "0": {"is_settled": false, "nearest_atoms_Å": {"P": [2.49, 2.49, 2.56, 2.6]}, "guest_off_its_site_Å": 0.06, "largest_move_of_a_host_atom_Å": 0.19, "the_cell's_moment_μB": 1, "moment_on_the_guest_μB": 0.09, "highest_filled_orbital": {"eV": -0.23, "percent_on_the_guest": 9}, "lowest_empty_orbital": {"eV": 0.25, "percent_on_the_guest": 9}}, "-1": {"is_settled": false, "nearest_atoms_Å": {"P": [2.51, 2.51, 2.52, 2.51]}, "guest_off_its_site_Å": 0.01, "largest_move_of_a_host_atom_Å": 0.15, "the_cell's_moment_μB": 0, "highest_filled_orbital": {"eV": -0.2, "percent_on_the_guest": 7}, "lowest_empty_orbital": {"eV": 2.82, "percent_on_the_guest": 1}}}}, "DD-RSH-CAM": {"moments_and_shares": "Hirshfeld's and Voronoi's, in our DFT code", "nearest_atoms_of_the_replaced_atom_Å": {"P": [2.38, 2.38, 2.38, 2.38]}, "by_charge": {"+1": {"is_settled": false, "nearest_atoms_Å": {"P": [2.5, 2.52, 2.64, 2.64]}, "guest_off_its_site_Å": 0.07, "largest_move_of_a_host_atom_Å": 0.23, "the_cell's_moment_μB": 2, "moment_on_the_guest_μB": 0.18, "highest_filled_orbital": {"eV": -0.42, "percent_on_the_guest": 7}, "lowest_empty_orbital": {"eV": 0.43, "percent_on_the_guest": 10}}, "0": {"is_settled": false, "nearest_atoms_Å": {"P": [2.5, 2.5, 2.57, 2.61]}, "guest_off_its_site_Å": 0.05, "largest_move_of_a_host_atom_Å": 0.19, "the_cell's_moment_μB": 1, "moment_on_the_guest_μB": 0.08, "highest_filled_orbital": {"eV": -0.2, "percent_on_the_guest": 9}, "lowest_empty_orbital": {"eV": 0.49, "percent_on_the_guest": 8}}, "-1": {"is_settled": false, "nearest_atoms_Å": {"P": [2.52, 2.52, 2.52, 2.52]}, "guest_off_its_site_Å": 0.01, "the_cell's_moment_μB": 0, "highest_filled_orbital": {"eV": -0.19, "percent_on_the_guest": 7}, "lowest_empty_orbital": {"eV": 2.99, "percent_on_the_guest": 1}}}}}, "structure": {"host": {"relaxed_in": "r²SCAN", "relaxed_by": "our DFT code", "cell": {"a": 5.473}, "sites": [["Ga", "1a", 0, 0, 0], ["Al", "3c", 0, 0.5, 0.5], ["P", "4e", 0.2502, 0.2502, 0.2502]], "starting_structure": "an ordered model of a disordered alloy, made by putting other elements into a structure from the Materials Project or the Crystallography Open Database and relaxing it with the learned potential PET-OMat"}, "defect_in_r²SCAN": {"supercell_vectors_Å": [[-5.473, -5.473, 5.473], [-5.473, 5.473, 5.473], [-5.473, 0.0, -10.945]], "the_16_nearest_atoms_from_the_guest_by_charge_Å": {"+1": [["P", 1.49, -1.38, -1.48], ["P", -1.51, -1.38, 1.49], ["P", -1.51, 1.54, -1.47], ["P", 1.49, 1.54, 1.5], ["Al", -0.01, -2.68, -2.75], ["Al", 0.0, -2.69, 2.76], ["Al", 2.76, -2.69, 0.01], ["Al", -2.77, -2.69, 0.0], ["Al", -2.78, 0.02, -2.76], ["Al", 2.77, 0.02, 2.78], ["Al", 2.78, 0.06, -2.77], ["Al", 0.02, 2.81, -2.75], ["Al", -2.79, 0.07, 2.79], ["Al", -0.03, 2.82, 2.77], ["Al", 2.77, 2.82, -0.02], ["Al", -2.78, 2.82, 0.03]], "0": [["P", 1.47, -1.42, -1.45], ["P", -1.46, -1.43, 1.46], ["P", -1.46, 1.55, -1.44], ["P", 1.47, 1.55, 1.46], ["Al", 0.01, -2.72, -2.74], ["Al", -2.74, 0.04, -2.73], ["Al", -0.01, -2.72, 2.76], ["Al", 2.74, 0.03, 2.74], ["Al", -2.76, -2.73, 0.02], ["Al", 2.75, 0.03, -2.74], ["Al", 2.76, -2.73, -0.01], ["Al", -2.74, 0.03, 2.75], ["Al", 0.01, 2.82, -2.75], ["Al", -0.01, 2.82, 2.76], ["Al", -2.77, 2.83, 0.01], ["Al", 2.78, 2.83, -0.01]], "-1": [["P", 1.45, -1.47, -1.46], ["P", -1.46, -1.47, 1.46], ["P", 1.46, 1.46, 1.46], ["P", -1.46, 1.46, -1.46], ["Al", 2.75, -0.02, -2.74], ["Al", -2.75, -0.02, 2.74], ["Al", -2.75, 0.02, -2.75], ["Al", -0.02, 2.76, -2.75], ["Al", 2.75, 0.02, 2.76], ["Al", 2.75, 2.76, 0.02], ["Al", -2.75, 2.76, -0.02], ["Al", 0.02, 2.76, 2.75], ["Al", 2.75, -2.76, -0.02], ["Al", -2.75, -2.76, 0.02], ["Al", 0.02, -2.76, -2.75], ["Al", -0.02, -2.76, 2.76]]}}}, "notes": {"on all the methods": ["Charges from +1 to −1 were calculated, in a supercell of 48 atoms whose images lie 9.5 Å apart. There, at one mean-value k-point, away from Γ, VASP relaxed 21 defect structures with PBEsol, and then, with r²SCAN, the best at each charge that the defect held. A relaxation stops, often at its first step in the second functional, once it is predicted to gain under 4 meV more in the first or 8 meV in the second (16 after its first step), and that gain is counted. One that runs out of steps may have up to 50 meV left. The size correction (after Kumagai and Oba) uses a static permittivity of 10.0. Of the structures in PBEsol, 12 began from random distortions, at charges of +1, 0 and −1. Where PBEsol left other forms near the best there, the lowest few were relaxed in r²SCAN too. That stage found no clearly lower state that is counted.", "Every value leaves out spin–orbit coupling, which in r²SCAN narrows the host's gap by 0.02 eV (1%).", "The host was relaxed with its symmetry kept. On a coarser k-mesh that both codes took, VASP's gap with the supercell's PAW files differs from our DFT code's in HSE06 by +0.003 eV (+0.1%), and in DD-RSH-CAM by +0.009 eV (+0.4%).", "DD-RSH-CAM's share of exact exchange comes from the electronic permittivity in r²SCAN, and wasn't made self-consistent. Fitted to the screening in the random-phase approximation on r²SCAN's bands, its inverse range is 1.24 Å⁻¹.", "The search can still miss a lower structure. In 91 settled defects of a random sample, twelve further random starting structures at each charge that they held lowered the least energy at some Fermi level by over 0.1 eV in 11, in r²SCAN's first supercell. The median of those falls was 0.4 eV (17% of the gap), and the largest 1.9 eV. Counting unstable charges too, 27 of 424 states fell by over 0.1 eV. This record's values include no such further random structures.", "To scale any error here, 0.1 eV is 4.3% of this crystal's gap in HSE06. The tests and other runs of ours that the methods' notes cite mostly used earlier builds of the programs."], "on r²SCAN": ["Aligned by the mean electrostatic potential, HSE06's valence-band top lies 0.29 eV below r²SCAN's, and its conduction-band bottom 0.08 eV above r²SCAN's, whose gap is 1.94 eV with the supercell's settings. Unless it is said below, a deep level stays put while those edges move, so its depth changes by that edge's shift.", "With r²SCAN, VASP also relaxed the states that are stable or nearly so in a larger supercell, of 96 atoms whose images lie 13.4 Å apart, and corrected them likewise. That changed their energies by −0.39 eV at +1, −0.21 eV at 0 and +0.02 eV at −1. The results include those changes, while the structures and the relaxation that follows a capture are the first cell's. Any other charge takes the change of the nearest one that was repeated. Counting from the valence-band top, the first cell alone gave (0/−1) shallow, about 0.12 eV from the valence-band top by a hydrogen-like model. A still larger cell might move (+1/0) and (0/−1) by up to as much again, either way.", "At a charge of +1 and 0 the hole has a wide orbital made of the band's own states, so that hole's energy is counted from the valence-band top, and moves with it from r²SCAN to HSE06.", "At a charge of −1, it has 4 P at 2.53 Å, where Ga had 4 P at 2.37 Å. At a charge of 0, with one unpaired electron and 44% of the atoms' spin on two P, it has 4 P at 2.51 to 2.59 Å, where Ga had 4 P at 2.37 Å. At a charge of +1, with two unpaired electrons and 51% of the atoms' spin on three P and one Cd, it has 4 P at 2.51 to 2.61 Å, where Ga had 4 P at 2.37 Å.", "These energies put the crystal 3 meV per atom above its competing phases of other formulas, which is within the functional's error, so it is taken as level with them, which narrows the chemical potentials' range or fixes them.", "The following capture's numbers are only for information, and aren't settled, since a carrier has a wide orbital, which so small a cell confines. At a charge of 0 the defect can capture an electron from the conduction-band bottom, which frees 2.07 eV. Of that relaxation, 0.03 eV is the correction for the cell's size, mostly for the ions' polarisation beyond it. The motion and its forces are only those within the cell. By the forces that set off that motion, the phonons' mean energy is 39 meV, and so the Huang–Rhys factor is 3.0. That makes the band 0.16 eV wide at half its height in the cold, and 0.20 eV at 300 K. The two states' parabolas cross 8.1 eV up, which is the classical barrier to capture without light. Any error in HSE06's gap passes into these energies.", "With the Fermi level less than 0.65 eV below the conduction-band bottom its energy is below zero, so it would form until it had pushed the Fermi level back.", "The charge 0 is stable by only 0.04 eV, which is within this method's error, so it may not be stable at all.", "The chemical potentials rest on energies at 0 K in r²SCAN, by our DFT code, of the elements, the host and any competing phases, each relaxed within its symmetry and searched for lower magnetic states in small cells. Those phases were picked from lists of known and predicted crystals by earlier calculations and learned potentials' estimates, so one may have been missed. Unmeasured cells that seem to be only the host with a little of the guest weren't counted.", "Only the nearest neighbours are listed, so longer bonds may be left out."], "on HSE06": ["Our DFT code then relaxed the perfect cell and three of the defect's structures in HSE06, on the same lattice. The perfect cell's atoms hardly moved. The valence-band top and the gap of 2.31 eV are HSE06's by our DFT code for the crystal's own cell, whose atoms were relaxed likewise, but on a k-mesh and with its symmetry kept. That hardly changed the gap.", "A carrier is widely spread in the hybrid. In so small a cell such a hole's exchange with itself and the size correction tend to make its level too deep, and it may really be shallow. The levels beside a charge of +1 aren't settled.", "At each structure's end our DFT code searched for a lower electronic state, with the net spin free. The atoms were held in that search, so it can miss a state that is lower only once they have moved. For the states that count it found none more than 0.03 eV lower.", "With r²SCAN, VASP also relaxed the states that are stable or nearly so in a larger supercell, of 96 atoms whose images lie 13.4 Å apart, and corrected them likewise. That changed their energies by −0.39 eV at +1, −0.21 eV at 0 and +0.02 eV at −1. HSE06 wasn't run in that cell, and its energies at those charges are given the same changes. A still larger cell might move a level by up to as much again, either way. Any other charge takes the change of the nearest one that was repeated.", "As the Fermi level rises through the gap, the defect's charge seems to go from +1 to 0, then −1. (+1/0) isn't settled, and came out 0.02 eV above the valence-band top and 2.29 eV below the conduction-band bottom. (0/−1) lies 0.37 eV above the valence-band top and 1.93 eV below the conduction-band bottom.", "Counting from the valence-band top, the study from r²SCAN's energies, in the same gap, has (+1/0) at 0.15 eV; (0/−1) at 0.24 eV.", "At a charge of −1, it has 4 P at 2.51 Å, where Ga had 4 P at 2.37 Å. At a charge of 0, with one unpaired electron and 44% of the atoms' spin on two P, it has 4 P at 2.49 to 2.60 Å, where Ga had 4 P at 2.37 Å. At a charge of +1, with two unpaired electrons and 46% of the atoms' spin on two P and one Cd, it has 4 P at 2.49 to 2.63 Å, where Ga had 4 P at 2.37 Å.", "The defect's own relaxation in HSE06 gained 0.01 eV at +1, 0.01 eV at 0 and 0.00 eV at −1. At a charge of +1 and 0 a carrier has a wide orbital, which in so small a cell gains up to 0.13 eV too much by exchange with itself, so it may be bound that much less.", "The following capture's numbers are only for information, and aren't settled, since a carrier has a wide orbital, which so small a cell confines. At a charge of 0 the defect can capture an electron from the conduction-band bottom, which frees 1.93 eV. Of that relaxation, 0.03 eV is the correction for the cell's size, mostly for the ions' polarisation beyond it. The motion and its forces are only those within the cell. By the forces that set off that motion, the phonons' mean energy is 39 meV, and so the Huang–Rhys factor is 3.6. That makes the band 0.17 eV wide at half its height in the cold, and 0.22 eV at 300 K. The two states' parabolas cross 5.8 eV up, which is the classical barrier to capture without light. Any error in HSE06's gap passes into these energies.", "The search can miss holes that are trapped on separate anions, and the hybrid was given a further start for them only where its notes say so, on one choice of atoms. So a state with several holes may lie lower than any here, by some tenths of an eV or more, which would move or add levels on the valence band's side.", "Only the nearest neighbours are listed, so longer bonds may be left out."], "on DD-RSH-CAM": ["Our DFT code then relaxed the perfect cell and three of the defect's structures in DD-RSH-CAM, on the same lattice. The perfect cell's atoms moved by up to 0.01 Å, which gained 0.01 eV, and the defect's structures were given the same moves beforehand. The valence-band top and the gap of 2.46 eV are DD-RSH-CAM's by our DFT code for the crystal's own cell, whose atoms were relaxed likewise, but on a k-mesh and with its symmetry kept. That widened the gap by 0.01 eV. DD-RSH-CAM's share of exact exchange falls from 100% at short range to 13% at long range, which is the inverse of the crystal's electronic permittivity, and is half way between at 0.4 Å.", "At each structure's end our DFT code searched for a lower electronic state, with the net spin free. The atoms were held in that search, so it can miss a state that is lower only once they have moved. For the states that count it found none more than 0.03 eV lower.", "With r²SCAN, VASP also relaxed the states that are stable or nearly so in a larger supercell, of 96 atoms whose images lie 13.4 Å apart, and corrected them likewise. That changed their energies by −0.39 eV at +1, −0.21 eV at 0 and +0.02 eV at −1. DD-RSH-CAM wasn't run in that cell, and its energies at those charges are given the same changes. A still larger cell might move a level by up to as much again, either way. Any other charge takes the change of the nearest one that was repeated.", "Its levels in DD-RSH-CAM aren't settled, since at a charge of +1 and 0 a carrier has a wide orbital, which in so small a cell gains up to 0.2 eV too much by exchange with itself.", "Counting from the valence-band top, the study from r²SCAN's energies, in HSE06's gap of 2.3 eV, has (+1/0) at 0.15 eV; (0/−1) at 0.24 eV. That puts (+1/0) 2.16 eV and (0/−1) 2.07 eV below HSE06's conduction-band bottom.", "These further numbers aren't settled. By DD-RSH-CAM's own states, at +1, 0 and −1, (+1/0) lies 0.15 eV above the valence-band top, and (0/−1) lies 0.50 eV above the valence-band top. The energy of so spread a hole depends on the cell. At its one k-point, the perfect crystal's highest filled level lies 0.52 eV below the valence-band top, and the hole gains up to 0.24 eV by exchange with itself."]}, "run_times": ["HSE06 single point, with a search for lower states, in our DFT code, 2 runs (48 atoms): 28 to 61 s each on 8 vCPUs (AMD EPYC).", "HSE06 relaxation, with a search for lower states, in our DFT code, 4 runs (48 atoms): 26 to 228 s each on 8 vCPUs (AMD EPYC, Intel Xeon).", "HSE06 band edges of the host in our DFT code (8 atoms): 6 s on 16 vCPUs (AMD EPYC).", "HSE06 relaxation of the host's own cell in our DFT code (8 atoms): 13 s on 8 vCPUs (AMD EPYC).", "HSE06 band edges of the host in our DFT code (8 atoms): 11 s on 8 vCPUs (AMD EPYC).", "DD-RSH-CAM single point, with a search for lower states, in our DFT code (48 atoms): 70 s on 8 vCPUs (AMD EPYC).", "DD-RSH-CAM relaxation, with a search for lower states, in our DFT code, 4 runs (48 atoms): 40 to 312 s each on 8 vCPUs (AMD EPYC, Intel Xeon).", "DD-RSH-CAM band edges of the host in our DFT code (8 atoms): 5 s on 16 vCPUs (AMD EPYC).", "DD-RSH-CAM relaxation of the host's own cell in our DFT code (8 atoms): 17 s on 8 vCPUs (AMD EPYC).", "DD-RSH-CAM band edges of the host in our DFT code (8 atoms): 25 s on 8 vCPUs (Intel Xeon).", "HSE06 single point of a reference in our DFT code, 2 runs (2 to 4 atoms): 17 to 23 s each on 8 vCPUs (AMD EPYC).", "r²SCAN single point, with a search for lower states, in our DFT code, 4 runs (48 atoms): 36 to 120 s each on 8 vCPUs (AMD EPYC, Intel Xeon).", "r²SCAN single point of a reference in our DFT code, 2 runs (2 to 4 atoms): 4 to 5 s each on 8 vCPUs (AMD EPYC)."]}